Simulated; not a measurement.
{"material": "amorphous W₅₀B₄₀Ti₁₀", "nominal_atomic_percent": {"B": 40.0, "Ti": 10.0, "W": 50.0}, "how_its_cells_were_made": "The learned potential PET-MAD-S 1.6 cooled 6 melts of about 100 atoms (starting temperature 4400 to 4500 K) at 120 K/ps, with its pressure corrected to DFT's, to 45% of their starting temperature, and then to 300 K in a few ps. VASP, in r²SCAN at one k-point, without spin, then relaxed each glass's atoms and volume at 0 K. So fast a quench leaves more disorder than a real glass has, and the composition may really crystallise or unmix.", "cell": "Number 6 of 6. One cell's values scatter about the glass's.", "atoms_in_the_cell": {"B": 40, "Ti": 10, "W": 50}, "structure": {"method": "A learned potential's quench, relaxed in r²SCAN by VASP.", "cubic_cell_side_angstrom": 10.684, "positions_angstrom": {"B": [[7.88, 7.22, 4.47], [2.1, 2.17, 1.39], [3.83, 6.93, 9.62], [8.34, 6.22, 3.07], [2.03, 2.78, 5.14], [3.64, 6.4, 3.52], [5.41, 6.54, 6.75], [8.09, 8.44, 7.9], [4.25, 7.97, 4.09], [9.86, 0.34, 5.76], [5.79, 4.42, 3.83], [4.01, 3.16, 7.6], [8.41, 7.12, 9.2], [2.2, 10.07, 4.34], [4.65, 0.62, 4.18], [0.65, 4.3, 0.56], [7.93, 4.18, 7.17], [0.39, 6.67, 2.94], [9.34, 10.51, 1.84], [6.13, 0.1, 8.3], [1.0, 6.7, 6.59], [4.7, 5.29, 2.53], [4.85, 1.18, 2.4], [6.14, 0.3, 3.22], [0.01, 4.14, 9.46], [3.13, 4.17, 6.34], [4.23, 7.66, 7.49], [5.01, 9.44, 0.56], [7.54, 2.48, 10.04], [4.74, 0.09, 7.29], [0.62, 7.64, 1.49], [9.17, 9.57, 9.04], [2.16, 9.81, 9.67], [6.11, 3.29, 0.03], [2.35, 3.72, 0.63], [10.23, 1.52, 6.97], [7.22, 7.53, 2.76], [1.44, 3.49, 3.41], [8.54, 2.84, 3.45], [1.94, 5.38, 7.32]], "Ti": [[7.87, 6.69, 0.74], [1.42, 3.07, 7.64], [3.07, 0.93, 8.41], [10.11, 4.71, 2.7], [0.89, 8.9, 5.89], [2.73, 8.15, 0.5], [6.19, 2.42, 8.11], [2.16, 5.55, 1.99], [7.44, 4.82, 9.33], [7.75, 6.49, 6.77]], "W": [[3.58, 4.16, 4.14], [10.45, 1.86, 2.14], [0.15, 10.46, 3.79], [4.01, 9.78, 2.67], [2.14, 7.75, 8.35], [2.54, 1.4, 3.34], [6.37, 8.98, 4.22], [9.23, 2.68, 8.55], [7.04, 4.48, 2.05], [6.19, 2.43, 4.02], [7.38, 1.77, 1.66], [7.12, 9.58, 1.68], [10.08, 6.8, 4.99], [6.13, 8.86, 7.05], [4.31, 3.14, 1.73], [10.35, 6.24, 10.34], [3.86, 3.08, 9.79], [5.79, 0.96, 10.38], [2.03, 8.06, 3.33], [5.15, 7.41, 1.89], [0.98, 2.24, 10.22], [9.18, 3.68, 0.5], [8.23, 2.34, 5.98], [3.95, 1.88, 5.9], [4.09, 5.26, 8.12], [8.37, 0.13, 7.56], [6.29, 0.42, 5.77], [5.77, 6.38, 4.46], [4.34, 9.31, 9.07], [9.47, 8.34, 2.8], [5.76, 4.28, 6.2], [3.8, 9.46, 5.71], [10.51, 2.47, 4.75], [10.1, 5.13, 7.47], [9.05, 0.74, 10.47], [7.05, 9.3, 9.77], [1.51, 0.74, 6.05], [8.18, 4.68, 4.75], [0.98, 10.21, 1.17], [9.7, 8.71, 0.18], [2.05, 5.27, 9.68], [8.7, 9.05, 5.63], [8.35, 0.46, 3.85], [3.23, 6.59, 5.77], [0.4, 0.02, 8.58], [4.92, 5.37, 0.21], [3.37, 0.46, 0.5], [1.07, 4.83, 5.26], [6.02, 7.02, 9.04], [10.17, 7.83, 7.89]]}}, "density": {"method": "The volume that VASP's r²SCAN gave after the learned potential's quench.", "known_error": "Against 31 measured amorphous metals it was 3% high on average, and its root-mean-square error in a change was 9%.", "g_per_cm3": 13.8}, "resistivity": {"method": "Calculated by the Kubo–Greenwood formula, in r²SCAN without spin, by our plane-wave PAW DFT code, at 500 eV on a shifted 3×3×3 mesh. The formula's delta function is broadened to a half-width of 0.1 eV at 1/e of its height. The conductivity is averaged over the axes. The structure is VASP's relaxed one, with no thermal motion, so the temperature enters only by the Fermi function. Spin–orbit coupling, localisation beyond the cell, and a real sample's impurities, voids and surfaces are left out.", "known_error": "It narrowly missed our bar on 93 measured amorphous metals with under 40% of Mn, Fe and Co. It was about 10% low on average, and the root-mean-square error of the logarithm was 26% (32% among films), against 53% for one constant. By a split made afterwards, the 71 that are based on transition metals give 21% against 28%, with 83% of clearly different pairs in the right order, where our bar is 85%. All ten that measure over 300 µΩ cm came out at 0.4 to 0.7 of that. Only one of the 93 held nitrogen, and none was a boride or phosphide of an early transition metal.", "cautions": ["Some of these results are doubtful; see the notes after them."], "at_300_k_microohm_cm": 208.0, "at_other_broadenings_microohm_cm": {"0.05 eV": 230.0, "0.2 eV": 179.0, "0.4 eV": 169.0}, "notes_on_the_results": {"cautions": ["In this cell, the program found no broadening at which the conductivity is level at 300 K.", "The ten checked alloys that were calculated at over 200 µΩ cm came out at 0.5 to 1.4 of their measured values, and mostly too low."]}}, "density_of_states": {"method": "Our sums over the same levels, in r²SCAN without spin, by our plane-wave PAW DFT code, each broadened by exp(−x²/s²) with s = 0.15 eV, and counting both spins.", "known_error": "It wasn't checked against measurements. A measured Sommerfeld coefficient is larger than the bare one, by the electrons' coupling to vibrations and spins.", "at_the_fermi_level_per_ev_and_atom": 0.39}, "run_times": ["r²SCAN ground state and Kubo–Greenwood sums in our DFT code (100 atoms): 122 s on 16 vCPUs (AMD EPYC)."]}